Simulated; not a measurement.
{"material": "W(110) on C-ended WC(0001) (tungsten carbide structure)", "family": "metal films on conducting carbides and nitrides", "design": {"metal": "W(110)", "substrate": "WC(0001):C"}, "interface": "W(110) on C-ended WC(0001) (tungsten carbide structure)", "metal_structure": "bcc", "model": "A clean film on a clean face, at 0 K. It is strained to a common cell with at least six of its atoms to a layer, and never to a smaller one or a multiple of that, even where the two lattices match, so it usually meets the face at many different sites. The work of adhesion is the work to part them, or twice the metal's surface energy if that is less. The contact angle follows from it by the Young–Dupré equation.", "method": "r²SCAN+rVV10 with PAW at 450 eV, in the DFT code. The learned potential PET-MAD searched for the face's reconstruction and the film's placing, and DFT relaxed the lowest that it found, with the ceramic's lower half held and the film's outer layers rigid. There is no dipole correction. Each material's crystal and surface energy, and an insulator's band edges, were calculated once beforehand, and aren't among this design's timed runs.", "check_against_measurements": {"summary": "The work of adhesion was compared with published wetting, mostly read at second hand (Samsonov 1980, Xiao 1996, Nicholas 1998, Frage 2002, and others). Nearly all is of liquid drops, whose works were divided by 0.78, the median ratio of the liquids' measured tensions to the calculated surface energies. Only six pairs on these crystals were scored, too few for a verdict. Changes between Ag, Cu, Co and Ni on TiN were 0.89 J/m² off, against 1.68 for predicting none. The one change of substrate was 2.7 J/m² off, against a single doubtful angle for Co on ZrN, so the least change is supported only for a change of metal. On TiN and TiC, Ag, Cu, Co and Sn came out 0.5 to 1.2 J/m² too high. Pairs that reacted in the laboratory or were disputed were left out, though some are allowed here, such as Co on TiC. The angle was not scored, and the height is unchecked. Those six are all on the rock salt structure. Two that were found later, Cu on Mo₂C and Ag on Ti₂SnC, were missed by 0.1 and 0.2 J/m². The second was calculated to wet fully, so its value is just twice silver's surface energy. The other structures are unchecked, as are films of Sb, Bi and compounds.", "properties": {"work of adhesion": {"bar": "missed, with an error in a change of 1.30 J/m² where at most 0.45 was allowed, on 4 independent changes where 8 were needed", "least_change_taken_as_resolved": "1.5 J/m²"}}}, "work_of_adhesion_J_per_m2": 7.82, "work_to_part_J_per_m2": 8.58, "work_to_part_before_sides_relax_J_per_m2": 10.82, "work_to_part_by_PET_MAD_J_per_m2": 8.36, "contact_angle_degrees": 0, "metal_surface_energy_J_per_m2": 3.91, "ceramic_surface_energy_mean_of_both_faces_J_per_m2": 5.39, "first_layer_above_highest_ceramic_atom_angstrom": 1.44, "first_layer_to_nearest_ceramic_atom": {"W–W": {"least_angstrom": 2.85, "mean_angstrom": 2.96}, "W–C": {"least_angstrom": 2.01, "mean_angstrom": 2.11}}, "area_angstrom2": 95.1, "film_principal_strains": [-0.0049, -0.0338], "angle_as_laid_between_film_shortest_in_plane_bond_and_face_shortest_repeat_degrees": 0.0, "k_mesh": [4, 2, 1], "structure_relaxed_by_PET_MAD": {"cell_angstrom": [[-1.453, 7.552, 0.0], [-11.627, -5.035, 0.0], [0.0, 0.0, 26.39]], "elements": ["W", "W", "W", "W", "W", "W", "W", "W", "W", "W", "W", "W", "W", "C", "C", "C", "C", "C", "C", "C", "C", "C", "C", "C", "C", "C", "W", "W", "W", "W", "W", "W", "W", "W", "W", "W", "W", "W", "W", "C", "C", "C", "C", "C", "C", "C", "C", "C", "C", "C", "C", "C", "W", "W", "W", "W", "W", "W", "W", "W", "W", "W", "W", "W", "W", "C", "C", "C", "C", "C", "C", "C", "C", "C", "C", "C", "C", "C", "W", "W", "W", "W", "W", "W", "W", "W", "W", "W", "W", "W", "W", "W", "W", "W", "W", "W", "W", "W", "W", "W", "W", "W", "W", "W", "W", "W", "W", "W", "W", "W", "W", "W", "W", "W", "W", "W", "W", "W", "W", "W", "W", "W", "W", "W", "W", "W", "W", "W", "W", "W", "W", "W", "W", "W"], "positions_angstrom": [[-10.174, -2.518, 5.5], [-11.627, -0.0, 5.5], [-7.267, -2.518, 5.5], [-8.72, -0.0, 5.5], [-10.174, 2.517, 5.5], [-5.814, -0.0, 5.5], [-7.267, 2.517, 5.5], [-2.907, -0.0, 5.5], [-4.36, 2.517, 5.5], [-5.814, 5.034, 5.5], [-1.454, 7.551, 5.5], [-1.454, 2.517, 5.5], [-2.907, 5.034, 5.5], [-10.174, -0.839, 6.859], [-11.627, 1.678, 6.859], [-7.267, -0.839, 6.859], [-8.72, 1.678, 6.859], [-8.72, -3.357, 6.859], [-5.814, 1.678, 6.859], [-7.267, 4.195, 6.859], [-2.907, 1.678, 6.859], [-4.36, 4.195, 6.859], [-4.36, -0.839, 6.859], [-11.627, -3.357, 6.859], [-1.454, 4.195, 6.859], [-2.907, 6.712, 6.859], [-10.173, -2.517, 8.296], [-11.627, -0.0, 8.296], [-7.267, -2.517, 8.296], [-8.72, 0.0, 8.296], [-10.173, 2.517, 8.296], [-5.813, -0.0, 8.296], [-7.267, 2.517, 8.296], [-2.907, -0.0, 8.296], [-4.36, 2.517, 8.296], [-5.813, 5.034, 8.296], [0.0, 0.0, 8.296], [-1.453, 2.517, 8.296], [-2.907, 5.034, 8.296], [-10.173, -0.81, 9.75], [-11.627, 1.706, 9.728], [-7.278, -0.839, 9.732], [-8.733, 1.683, 9.76], [-8.732, -3.339, 9.752], [-5.821, 1.67, 9.708], [-7.277, 4.183, 9.712], [-2.898, 1.662, 9.698], [-4.345, 4.174, 9.692], [-4.35, -0.855, 9.696], [-11.626, -3.336, 9.717], [-1.449, 4.201, 9.709], [-2.9, 6.705, 9.702], [-10.212, -2.453, 11.179], [-11.667, 0.05, 11.158], [-7.256, -2.502, 11.202], [-8.722, 0.04, 11.248], [-10.205, 2.581, 11.204], [-5.767, -0.028, 11.146], [-7.252, 2.508, 11.196], [-2.89, -0.043, 11.134], [-4.335, 2.467, 11.128], [-5.767, 4.99, 11.117], [-0.036, 0.026, 11.142], [-1.473, 2.516, 11.139], [-2.906, 5.008, 11.136], [-10.286, -0.719, 12.597], [-11.736, 1.762, 12.546], [-7.107, -0.787, 12.468], [-8.731, 1.801, 12.624], [-8.795, -3.217, 12.629], [-5.704, 1.647, 12.452], [-7.121, 4.235, 12.41], [-2.886, 1.584, 12.537], [-4.29, 4.078, 12.522], [-4.253, -0.947, 12.494], [-11.703, -3.32, 12.541], [-1.5, 4.178, 12.537], [-2.923, 6.654, 12.539], [-8.192, 3.756, 14.051], [-6.882, 1.553, 14.166], [-6.994, 6.903, 14.131], [-10.646, 2.85, 14.116], [-9.357, 0.608, 14.235], [-9.468, 6.001, 14.105], [-13.238, 2.559, 14.013], [-11.868, 0.116, 14.024], [-10.495, -2.318, 14.051], [-15.965, 2.361, 14.006], [-14.563, -0.09, 14.007], [-13.164, -2.542, 14.01], [-5.671, 4.638, 14.024], [-15.919, -2.765, 14.002], [-7.571, 5.232, 16.361], [-6.222, 2.927, 16.349], [-4.86, 0.607, 16.374], [-10.146, 4.576, 16.408], [-8.809, 2.287, 16.434], [-7.456, -0.017, 16.43], [-12.742, 4.055, 16.381], [-11.402, 1.69, 16.417], [-10.053, -0.667, 16.437], [-15.347, 3.629, 16.358], [-14.001, 1.256, 16.362], [-12.649, -1.122, 16.37], [-16.6, 0.786, 16.358], [-15.251, -1.561, 16.352], [-8.188, 3.762, 18.655], [-6.838, 1.425, 18.655], [-6.942, 6.639, 18.655], [-10.783, 3.223, 18.655], [-9.433, 0.885, 18.655], [-9.537, 6.1, 18.655], [-13.378, 2.683, 18.655], [-12.029, 0.346, 18.655], [-10.679, -1.992, 18.655], [-15.973, 2.144, 18.655], [-14.624, -0.194, 18.655], [-13.274, -2.531, 18.655], [-5.592, 4.302, 18.655], [-15.87, -3.07, 18.655], [-7.565, 5.201, 20.89], [-6.215, 2.863, 20.89], [-4.866, 0.526, 20.89], [-10.16, 4.661, 20.89], [-8.81, 2.324, 20.89], [-7.461, -0.014, 20.89], [-12.755, 4.122, 20.89], [-11.406, 1.784, 20.89], [-10.056, -0.553, 20.89], [-15.35, 3.582, 20.89], [-14.001, 1.245, 20.89], [-12.652, -1.092, 20.89], [-16.596, 0.706, 20.89], [-15.247, -1.632, 20.89]]}, "structure_relaxed_by_DFT": {"cell_angstrom": [[-1.453, 7.552, 0.0], [-11.627, -5.035, 0.0], [0.0, 0.0, 26.39]], "elements": ["W", "W", "W", "W", "W", "W", "W", "W", "W", "W", "W", "W", "W", "C", "C", "C", "C", "C", "C", "C", "C", "C", "C", "C", "C", "C", "W", "W", "W", "W", "W", "W", "W", "W", "W", "W", "W", "W", "W", "C", "C", "C", "C", "C", "C", "C", "C", "C", "C", "C", "C", "C", "W", "W", "W", "W", "W", "W", "W", "W", "W", "W", "W", "W", "W", "C", "C", "C", "C", "C", "C", "C", "C", "C", "C", "C", "C", "C", "W", "W", "W", "W", "W", "W", "W", "W", "W", "W", "W", "W", "W", "W", "W", "W", "W", "W", "W", "W", "W", "W", "W", "W", "W", "W", "W", "W", "W", "W", "W", "W", "W", "W", "W", "W", "W", "W", "W", "W", "W", "W", "W", "W", "W", "W", "W", "W", "W", "W", "W", "W", "W", "W", "W", "W"], "positions_angstrom": [[-10.174, -2.518, 5.5], [-11.627, -0.0, 5.5], [-7.267, -2.518, 5.5], [-8.72, -0.0, 5.5], [-10.174, 2.517, 5.5], [-5.814, -0.0, 5.5], [-7.267, 2.517, 5.5], [-2.907, -0.0, 5.5], [-4.36, 2.517, 5.5], [-5.814, 5.034, 5.5], [-1.454, 7.551, 5.5], [-1.454, 2.517, 5.5], [-2.907, 5.034, 5.5], [-10.174, -0.839, 6.859], [-11.627, 1.678, 6.859], [-7.267, -0.839, 6.859], [-8.72, 1.678, 6.859], [-8.72, -3.357, 6.859], [-5.814, 1.678, 6.859], [-7.267, 4.195, 6.859], [-2.907, 1.678, 6.859], [-4.36, 4.195, 6.859], [-4.36, -0.839, 6.859], [-11.627, -3.357, 6.859], [-1.454, 4.195, 6.859], [-2.907, 6.712, 6.859], [-10.173, -2.517, 8.296], [-11.627, 0.0, 8.296], [-7.267, -2.517, 8.296], [-8.72, 0.0, 8.296], [-10.173, 2.517, 8.296], [-5.813, 0.0, 8.296], [-7.267, 2.517, 8.296], [-2.907, 0.0, 8.296], [-4.36, 2.517, 8.296], [-5.813, 5.034, 8.296], [0.0, 0.0, 8.296], [-1.453, 2.517, 8.296], [-2.907, 5.034, 8.296], [-10.179, -0.814, 9.725], [-11.631, 1.702, 9.717], [-7.275, -0.835, 9.716], [-8.735, 1.685, 9.73], [-8.736, -3.34, 9.724], [-5.814, 1.668, 9.69], [-7.273, 4.191, 9.697], [-2.896, 1.657, 9.685], [-4.344, 4.171, 9.682], [-4.35, -0.861, 9.689], [-11.628, -3.342, 9.707], [-1.451, 4.198, 9.699], [-2.903, 6.702, 9.691], [-10.219, -2.459, 11.152], [-11.673, 0.043, 11.135], [-7.261, -2.497, 11.169], [-8.73, 0.045, 11.201], [-10.208, 2.578, 11.178], [-5.76, -0.02, 11.122], [-7.245, 2.518, 11.152], [-2.89, -0.045, 11.11], [-4.321, 2.468, 11.097], [-5.759, 4.992, 11.096], [-0.041, 0.021, 11.12], [-1.475, 2.513, 11.114], [-2.908, 5.008, 11.11], [-10.289, -0.728, 12.563], [-11.745, 1.753, 12.529], [-7.134, -0.783, 12.436], [-8.689, 1.793, 12.555], [-8.796, -3.228, 12.572], [-5.71, 1.673, 12.395], [-7.152, 4.231, 12.375], [-2.884, 1.575, 12.516], [-4.295, 4.073, 12.496], [-4.272, -0.942, 12.464], [-11.714, -3.332, 12.524], [-1.507, 4.17, 12.52], [-2.926, 6.644, 12.519], [-8.216, 3.689, 14.001], [-6.885, 1.479, 14.068], [-7.007, 6.825, 14.097], [-10.686, 2.885, 14.073], [-9.371, 0.627, 14.136], [-9.497, 5.962, 14.033], [-13.265, 2.556, 13.97], [-11.89, 0.118, 13.98], [-10.53, -2.302, 14.015], [-15.987, 2.337, 13.954], [-14.579, -0.102, 13.96], [-13.184, -2.547, 13.963], [-5.693, 4.582, 13.971], [-15.934, -2.791, 13.941], [-7.6, 5.192, 16.287], [-6.243, 2.88, 16.262], [-4.884, 0.566, 16.285], [-10.173, 4.566, 16.324], [-8.832, 2.263, 16.345], [-7.492, -0.046, 16.346], [-12.759, 4.038, 16.3], [-11.419, 1.678, 16.329], [-10.073, -0.667, 16.337], [-15.368, 3.603, 16.266], [-14.019, 1.232, 16.275], [-12.663, -1.143, 16.286], [-16.615, 0.749, 16.277], [-15.27, -1.591, 16.263], [-8.214, 3.741, 18.578], [-6.864, 1.404, 18.578], [-6.968, 6.618, 18.578], [-10.809, 3.202, 18.578], [-9.46, 0.865, 18.578], [-9.564, 6.079, 18.578], [-13.404, 2.663, 18.578], [-12.055, 0.325, 18.578], [-10.705, -2.012, 18.578], [-16.0, 2.123, 18.578], [-14.65, -0.214, 18.578], [-13.301, -2.552, 18.578], [-5.619, 4.281, 18.578], [-15.896, -3.091, 18.578], [-7.591, 5.18, 20.813], [-6.242, 2.842, 20.813], [-4.892, 0.505, 20.813], [-10.186, 4.64, 20.813], [-8.837, 2.303, 20.813], [-7.487, -0.034, 20.813], [-12.782, 4.101, 20.813], [-11.432, 1.764, 20.813], [-10.082, -0.574, 20.813], [-15.377, 3.562, 20.813], [-14.027, 1.224, 20.813], [-12.678, -1.113, 20.813], [-16.623, 0.685, 20.813], [-15.273, -1.653, 20.813]]}, "work_of_adhesion_is_capped": "The calculated work to part is larger than the metal's own work of cohesion, so the work of adhesion is the latter. The work to part is the interface's, and a margin of under about 0.1 J/m² doesn't settle which would break first.", "notes_on_the_results": {"warnings": ["The ceramic's highest atom, from which the height is taken, is one C that stands 0.30 Å higher than the top of the bare face. It needn't have risen alone."]}, "run_times": ["search of a film's placings with PET-MAD (134 atoms): 74 s on 16 vCPUs (AMD EPYC).", "r²SCAN+rVV10 relaxation of a slab, 6 runs (56 to 134 atoms): 45 to 998 s each on 16 vCPUs (AMD EPYC, Intel Xeon)."]}